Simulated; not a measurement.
{"series": "Binding of F⁻, to give M(II) with 2 × fluoride, at a net charge of 0", "what_changes": "the element M", "about": "These values are gathered from the members' own records, and the series may have further members that aren't given here. A pair of members is compared in the methods that have both. The methods disagree on it if two put it in opposite orders, each by more than any stated margin, and it's otherwise too close to tell if one is within that margin. Signs are counted likewise. A percentage is null where the mean size is within the margin. Agreement between methods doesn't show that they're right.", "quantities": [{"quantity": "log₁₀ K of binding, with 12 outer waters", "methods_and_checks": ["Single points in def2-TZVPD and SMD water, with any CCSD(T) in a local approximation (DLPNO) and near its basis limit, on B3LYP-D4's structures and vibrations of the lowest forms that a learned potential proposed, at 25 °C. Any CCSD(T) has ωB97M-V's outer waters. All methods share their arrangements, which scatter by about 6 kJ/mol a solute, so small differences between members may be chance. Against 553 binding constants that were measured, or follow from measured constants, ωB97M-V's values with 12 outer waters were 2.5 powers of ten off on average (50% of their mean size), with a mean error of +1.8. The other methods' average misses were: PBE0-D3(BJ) 3.3, r²SCAN-D4 2.9, CCSD(T) 2.5 (on 131). Between like-charged cases that differ only in the ion or the ligand, the 2741 changes were off by 67% of their measured mean size, and 92% of the 1754 of a power of ten or more had the right sign. Within one oxidation state, the 2708 changes were off by 67% of their measured mean size, and 92% of the 1736 of a power of ten or more had the right sign. The check of ωB97M-V, whose marks were 2 powers of ten, 50% and 85%, was missed."], "members": [{"member": "Mn", "note": "[MnF(H₂O)₅]⁺ + F⁻ ⇌ [MnF₂(H₂O)₄] + H₂O.", "ωB97M-V": 0.6, "PBE0-D3(BJ)": 0.7, "r²SCAN-D4": 1.1}, {"member": "Fe", "note": "[FeF(H₂O)₅]⁺ + F⁻ ⇌ [FeF₂(H₂O)₄] + H₂O.", "ωB97M-V": 0.4, "PBE0-D3(BJ)": 0.1, "r²SCAN-D4": 0.1}, {"member": "Co", "note": "[CoF(H₂O)₅]⁺ + F⁻ ⇌ [CoF₂(H₂O)₄] + H₂O.", "ωB97M-V": -2.1, "PBE0-D3(BJ)": -1.9, "r²SCAN-D4": -2.0}, {"member": "Ni", "note": "[NiF(H₂O)₅]⁺ + F⁻ ⇌ [NiF₂(H₂O)₄] + H₂O.", "ωB97M-V": -1.4, "PBE0-D3(BJ)": -1.7, "r²SCAN-D4": -1.0}, {"member": "Cu", "note": "[CuF(H₂O)₅]⁺ + F⁻ ⇌ [CuF₂(H₂O)₄] + H₂O. Its record lists a doubt.", "ωB97M-V": -1.0, "PBE0-D3(BJ)": -1.4, "r²SCAN-D4": -1.6}, {"member": "Zn", "note": "[ZnF(H₂O)₅]⁺ + F⁻ ⇌ [ZnF₂(H₂O)₄] + H₂O.", "ωB97M-V": 0.0, "PBE0-D3(BJ)": -0.8, "r²SCAN-D4": -0.1, "CCSD(T)": 1.3}, {"member": "Ge", "note": "[GeF(H₂O)₂]⁺ + F⁻ ⇌ [GeF₂(H₂O)] + H₂O.", "ωB97M-V": 5.7, "PBE0-D3(BJ)": 5.3, "r²SCAN-D4": 4.7, "CCSD(T)": 7.0}, {"member": "Cd", "note": "[CdF(H₂O)₅]⁺ + F⁻ ⇌ [CdF₂(H₂O)₄] + H₂O.", "ωB97M-V": -2.1, "PBE0-D3(BJ)": -2.8, "r²SCAN-D4": -2.7, "CCSD(T)": -1.0}, {"member": "Sn", "note": "[SnF(H₂O)₃]⁺ + F⁻ ⇌ [SnF₂(H₂O)] + 2 H₂O.", "ωB97M-V": 2.8, "PBE0-D3(BJ)": 3.4, "r²SCAN-D4": 3.2, "CCSD(T)": 5.0}, {"member": "Pb", "note": "[PbF(H₂O)₃]⁺ + F⁻ ⇌ [PbF₂(H₂O)] + 2 H₂O.", "ωB97M-V": 0.2, "PBE0-D3(BJ)": 0.5, "r²SCAN-D4": 0.2, "CCSD(T)": 1.7}], "agreement": {"margin": 0.5, "all methods": {"on_each_member's_sign": {"agree": 7, "disagree": 1, "too_close_to_tell": 2}, "on_each_pair's_order": {"agree": 36, "disagree": 0, "too_close_to_tell": 9}}, "PBE0-D3(BJ) against ωB97M-V": {"on_each_member's_sign": {"agree": 7, "disagree": 0, "too_close_to_tell": 3}, "on_each_pair's_order": {"agree": 36, "disagree": 0, "too_close_to_tell": 9}, "mean_difference": -0.17, "mean_absolute_difference_as_percent_of_the_mean_size": 25.2, "mean_absolute_difference_in_changes_between_members_as_percent_of_their_mean_size": 20.3}, "r²SCAN-D4 against ωB97M-V": {"on_each_member's_sign": {"agree": 7, "disagree": 0, "too_close_to_tell": 3}, "on_each_pair's_order": {"agree": 37, "disagree": 0, "too_close_to_tell": 8}, "mean_difference": -0.12, "mean_absolute_difference_as_percent_of_the_mean_size": 24.5, "mean_absolute_difference_in_changes_between_members_as_percent_of_their_mean_size": 22.5}, "CCSD(T) against ωB97M-V": {"on_each_member's_sign": {"agree": 3, "disagree": 0, "too_close_to_tell": 2}, "on_each_pair's_order": {"agree": 9, "disagree": 0, "too_close_to_tell": 1}, "mean_difference": 1.48, "mean_absolute_difference_as_percent_of_the_mean_size": 68.5, "mean_absolute_difference_in_changes_between_members_as_percent_of_their_mean_size": 13.0}}}, {"quantity": "log₁₀ K of binding, with no outer waters", "methods_and_checks": ["Single points in def2-TZVPD and SMD water, with any CCSD(T) in a local approximation (DLPNO) and near its basis limit, on B3LYP-D4's structures and vibrations of the lowest forms that a learned potential proposed, at 25 °C. Each species' form was chosen by ωB97M-V, allowing for outer waters, and so needn't be its lowest without them, or in another method. Against 553 binding constants that were measured, or follow from measured constants, ωB97M-V's values with no outer waters were 9.3 powers of ten off on average (185% of their mean size), with a mean error of +9.3. The other methods' average misses were: PBE0-D3(BJ) 10.0, r²SCAN-D4 10.1, LC-ωPBE-D3(BJ) 10.4, CCSD(T) 9.1 (on 188). Between like-charged cases that differ only in the ion or the ligand, the 2741 changes were off by 121% of their measured mean size, and 93% of the 1754 of a power of ten or more had the right sign. Within one oxidation state, the 2708 changes were off by 120% of their measured mean size, and 93% of the 1736 of a power of ten or more had the right sign. The check of ωB97M-V, whose marks were 2 powers of ten, 50% and 85%, was missed."], "members": [{"member": "Mn", "note": "[MnF(H₂O)₅]⁺ + F⁻ ⇌ [MnF₂(H₂O)₄] + H₂O.", "ωB97M-V": 10.6, "PBE0-D3(BJ)": 10.5, "r²SCAN-D4": 11.8, "LC-ωPBE-D3(BJ)": 9.9}, {"member": "Fe", "note": "[FeF(H₂O)₅]⁺ + F⁻ ⇌ [FeF₂(H₂O)₄] + H₂O.", "ωB97M-V": 12.9, "PBE0-D3(BJ)": 12.6, "r²SCAN-D4": 14.0, "LC-ωPBE-D3(BJ)": 12.0}, {"member": "Co", "note": "[CoF(H₂O)₅]⁺ + F⁻ ⇌ [CoF₂(H₂O)₄] + H₂O.", "ωB97M-V": 10.3, "PBE0-D3(BJ)": 10.1, "r²SCAN-D4": 11.3, "LC-ωPBE-D3(BJ)": 9.5}, {"member": "Ni", "note": "[NiF(H₂O)₅]⁺ + F⁻ ⇌ [NiF₂(H₂O)₄] + H₂O.", "ωB97M-V": 10.4, "PBE0-D3(BJ)": 10.2, "r²SCAN-D4": 11.4, "LC-ωPBE-D3(BJ)": 9.6}, {"member": "Cu", "note": "[CuF(H₂O)₅]⁺ + F⁻ ⇌ [CuF₂(H₂O)₄] + H₂O. Its record lists a doubt.", "ωB97M-V": 13.3, "PBE0-D3(BJ)": 13.0, "r²SCAN-D4": 14.2, "LC-ωPBE-D3(BJ)": 12.3}, {"member": "Zn", "note": "[ZnF(H₂O)₅]⁺ + F⁻ ⇌ [ZnF₂(H₂O)₄] + H₂O.", "ωB97M-V": 11.4, "PBE0-D3(BJ)": 11.2, "r²SCAN-D4": 12.4, "LC-ωPBE-D3(BJ)": 10.6, "CCSD(T)": 12.7}, {"member": "Ge", "note": "[GeF(H₂O)₂]⁺ + F⁻ ⇌ [GeF₂(H₂O)] + H₂O.", "ωB97M-V": 24.1, "PBE0-D3(BJ)": 24.4, "r²SCAN-D4": 25.6, "LC-ωPBE-D3(BJ)": 24.0, "CCSD(T)": 25.5}, {"member": "Cd", "note": "[CdF(H₂O)₅]⁺ + F⁻ ⇌ [CdF₂(H₂O)₄] + H₂O.", "ωB97M-V": 9.3, "PBE0-D3(BJ)": 9.5, "r²SCAN-D4": 10.7, "LC-ωPBE-D3(BJ)": 8.7, "CCSD(T)": 10.4}, {"member": "Sn", "note": "[SnF(H₂O)₃]⁺ + F⁻ ⇌ [SnF₂(H₂O)] + 2 H₂O.", "ωB97M-V": 19.6, "PBE0-D3(BJ)": 19.9, "r²SCAN-D4": 20.5, "LC-ωPBE-D3(BJ)": 19.9, "CCSD(T)": 21.8}, {"member": "Pb", "note": "[PbF(H₂O)₃]⁺ + F⁻ ⇌ [PbF₂(H₂O)] + 2 H₂O.", "ωB97M-V": 14.5, "PBE0-D3(BJ)": 14.7, "r²SCAN-D4": 15.3, "LC-ωPBE-D3(BJ)": 14.6, "CCSD(T)": 16.0}], "agreement": {"margin": 0.5, "all methods": {"on_each_member's_sign": {"agree": 10, "disagree": 0}, "on_each_pair's_order": {"agree": 41, "disagree": 0, "too_close_to_tell": 4}}, "PBE0-D3(BJ) against ωB97M-V": {"on_each_member's_sign": {"agree": 10, "disagree": 0}, "on_each_pair's_order": {"agree": 41, "disagree": 0, "too_close_to_tell": 4}, "mean_difference": -0.03, "mean_absolute_difference_as_percent_of_the_mean_size": 1.7, "mean_absolute_difference_in_changes_between_members_as_percent_of_their_mean_size": 5.6}, "r²SCAN-D4 against ωB97M-V": {"on_each_member's_sign": {"agree": 10, "disagree": 0}, "on_each_pair's_order": {"agree": 41, "disagree": 0, "too_close_to_tell": 4}, "mean_difference": 1.08, "mean_absolute_difference_as_percent_of_the_mean_size": 7.9, "mean_absolute_difference_in_changes_between_members_as_percent_of_their_mean_size": 5.1}, "LC-ωPBE-D3(BJ) against ωB97M-V": {"on_each_member's_sign": {"agree": 10, "disagree": 0}, "on_each_pair's_order": {"agree": 41, "disagree": 0, "too_close_to_tell": 4}, "mean_difference": -0.53, "mean_absolute_difference_as_percent_of_the_mean_size": 4.5, "mean_absolute_difference_in_changes_between_members_as_percent_of_their_mean_size": 10.0}, "CCSD(T) against ωB97M-V": {"on_each_member's_sign": {"agree": 5, "disagree": 0}, "on_each_pair's_order": {"agree": 10, "disagree": 0}, "mean_difference": 1.5, "mean_absolute_difference_as_percent_of_the_mean_size": 9.5, "mean_absolute_difference_in_changes_between_members_as_percent_of_their_mean_size": 6.3}}}, {"quantity": "the product's shortest bond from the centre to that ligand, in Å", "methods_and_checks": ["B3LYP-D4 in C-PCM water, with no outer waters. Each species' form was chosen by ωB97M-V, allowing for outer waters, and so needn't be its lowest without them, or in another method."], "members": [{"member": "Mn", "note": "In [MnF₂(H₂O)₄].", "B3LYP-D4": 2.009}, {"member": "Fe", "note": "In [FeF₂(H₂O)₄].", "B3LYP-D4": 1.942}, {"member": "Co", "note": "In [CoF₂(H₂O)₄].", "B3LYP-D4": 1.96}, {"member": "Ni", "note": "In [NiF₂(H₂O)₄].", "B3LYP-D4": 1.97}, {"member": "Cu", "note": "In [CuF₂(H₂O)₄].", "B3LYP-D4": 1.877}, {"member": "Zn", "note": "In [ZnF₂(H₂O)₄].", "B3LYP-D4": 1.94}, {"member": "Ge", "note": "In [GeF₂(H₂O)].", "B3LYP-D4": 1.841}, {"member": "Cd", "note": "In [CdF₂(H₂O)₄].", "B3LYP-D4": 2.138}, {"member": "Sn", "note": "In [SnF₂(H₂O)].", "B3LYP-D4": 2.053}, {"member": "Pb", "note": "In [PbF₂(H₂O)].", "B3LYP-D4": 2.207}]}]}